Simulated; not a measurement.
{"formula": "NiMn2Se4", "space_group": "Fd-3m", "property": "magnetocrystalline anisotropy and orbital moments", "method": {"name": "r²SCAN with spin–orbit coupling, by second variation with a local stand-in for r²SCAN's exchange–correlation kernel in the spins' response", "program": "dft", "known_error": "We haven't tested its orbital moments against measurements."}, "notes": ["In the calculated order, spins are parallel out to 3.67 Å, and opposed in all of the Mn–Ni pairs at 4.31 Å and in none of the Ni–Ni pairs at 4.50 Å. The real crystal's pattern can be another.", "Orbital moments are means over a site's atoms, within atomic spheres, in second variation, and positive where parallel to the atom's spin.", "The finest k-mesh has 125 points, with 156 empty bands and a smearing of 0.1 eV.", "The remaining notes are on the crystal's structure and ground state.", "Without a U, r²SCAN can turn an insulating sulfide or selenide with moments into a metal, as r²SCAN did GaV₄S₈ in our tests, though most such metals had no gap in HSE06 either.", "r²SCAN can give a metal moments that are too large, or that the real one lacks, and can choose the wrong order."], "caution": "The crystal's structure or ground state is in some doubt; see the notes after the results.", "values": {"anisotropy_constant_MJ_per_m3": null, "spin_magnetisation_T": 0.5, "orbital_moments_μB": {"spins along a": {"Ni": 0.088, "Mn": 0.017, "Se": 0.007}}}, "structure": {"origin_choice": 2, "cell": {"a": 10.392}, "sites": [["Ni", "8a", 0.125, 0.125, 0.125], ["Mn", "16d", 0.5, 0.5, 0.5], ["Se", "32e", 0.2543, 0.2543, 0.2543]], "relaxed_in": "r²SCAN", "starting_structure": "a calculated one from the Alexandria database"}, "ground_state": {"method": "r²SCAN", "program": "dft", "energy_above_hull_meV_per_atom": 15, "magnetic_order": "ferrimagnetic"}, "notes_on_the_results": {"notes": ["Spin–orbit coupling is added to the collinear state by second variation. In r²SCAN the spin moments within atomic spheres are Ni −1.08, Mn 3.79, Se −0.14 μB.", "The crystal and its order are cubic, so to second order in the coupling no direction is favoured. The fourth-order constant that is left isn't calculated. In a metal it is usually some hundredths of a MJ/m³, but can be much more where an atom has a large orbital moment.", "The remaining notes are on the crystal's structure and ground state.", "Learned potentials relaxed some other structures of this formula and put them higher, and DFT didn't calculate them, so one may still be lower."]}, "run_times": {"this_property": ["r²SCAN single point with force-theorem magnetic anisotropy (14 atoms, 5×5×5 k-mesh, spin-polarised): 51 s on 4 vCPUs (AMD EPYC)."]}}